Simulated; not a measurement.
{"formula": "Sr3Ca5Mn7TiO24", "space_group": "Cm", "property": "band gap", "method": {"name": "HSE06, without phonons or spin–orbit coupling", "program": "dft", "known_error": "In our tests on 44 magnetic insulators of 3d metals, HSE06 missed the measured gap, mostly an edge of absorption, by 0.7 eV on average, and was usually too wide."}, "notes": ["Whether the gap is direct is left open, since the calculated cell is nearly 4 copies of a smaller one, whose bands it folds together.", "The remaining notes are on the crystal's structure and ground state.", "r²SCAN+U can choose the wrong magnetic order, or give one to a crystal that really has none."], "caution": "The crystal's structure or ground state is in some doubt; see the notes after the results.", "structure": {"cell": {"a": 10.671, "b": 10.68, "c": 7.515, "beta": 90.01}, "sites": [["Sr", "2a", 0, 0, 0], ["Sr", "4b", 0.2471, 0.2486, -0.0029], ["Ca", "2a", -0.0008, 0, 0.5188], ["Ca", "2a", 0.4953, 0, 0.5019], ["Ca", "2a", 0.4943, 0, 1.0194], ["Ca", "4b", 0.2481, 0.2475, 0.5001], ["Mn", "2a", 0.2464, 0, 0.2543], ["Mn", "2a", 0.2489, 0, 0.7468], ["Mn", "2a", 0.7456, 0, 0.7475], ["Mn", "4b", 0.4971, 0.2502, 0.2542], ["Mn", "4b", 0.4971, 0.2483, 0.7466], ["Ti", "2a", 0.7485, 0, 0.2552], ["O", "2a", 0.2195, 0, 0.4989], ["O", "2a", 0.273, 0, -0.0019], ["O", "2a", 0.7155, 0, 0.9939], ["O", "2a", 0.7779, 0, 0.5035], ["O", "4b", 0.1192, 0.3731, 0.2846], ["O", "4b", 0.123, 0.3732, 0.7057], ["O", "4b", 0.1238, 0.1267, 0.2305], ["O", "4b", 0.1224, 0.1253, 0.7658], ["O", "4b", 0.3719, 0.3745, 0.7753], ["O", "4b", 0.3723, 0.3715, 0.2241], ["O", "4b", 0.3726, 0.1237, 0.2804], ["O", "4b", 0.3713, 0.1252, 0.7146], ["O", "4b", 0.5005, 0.22, -0.0025], ["O", "4b", 0.4896, 0.2809, 0.499]], "relaxed_in": "r²SCAN+U (U = 1.7 eV on Mn and 1.4 eV on Ti)", "starting_structure": "a calculated one from the Materials Project"}, "values": {"band_gap_eV": 2.04, "gap_type": null, "least_direct_gap_eV": null, "sizes_of_the_largest_moments_within_atomic_spheres_μB": {"Mn": 2.56}}, "ground_state": {"method": "r²SCAN+U", "program": "dft", "energy_above_hull_meV_per_atom": 38, "band_gap_eV": 1.0, "magnetic_order": "ferrimagnetic", "kind_of_order_is_decided_in_this_method": false}, "notes_on_the_results": {"notes": ["The remaining notes are on the crystal's structure and ground state.", "Started from a learned potential's guess instead, DFT relaxes the crystal into another form, with space group Cm and 10.69 Å³ per atom, which is 3 meV per atom lower.", "The magnetic order is undecided, since the lowest states are too close to rank with confidence."]}, "run_times": {"this_property": ["HSE06 single point with band energies (40 atoms, 16 k-points, bands at 1 k-point, spin-polarised): 3.4 min on 16 vCPUs (Intel Xeon)."]}}